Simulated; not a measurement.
{"formula": "In6PoO12", "space_group": "R-3", "property": "refractive index and optical absorption", "method": {"name": "r²SCAN by independent particles, moved to HSE06's gap, without excitons, local fields, phonons or spin–orbit coupling", "program": "dft", "known_error": "In our tests on 54 crystals with direct gaps over 1.2 eV, it missed the refractive index measured below the gap by 3% on average, while Abbe numbers were about a quarter too high, and absorption near the edge was often only half the measured."}, "notes": ["If p, d or f levels of Po form a band edge, spin–orbit coupling mixes them, which can brighten a weak or forbidden transition, though not one that parity forbids.", "The onsets share the error of HSE06's gap. In our tests on 31 oxides and halides of Zn, Cd, Ga, In, Ge, Sn or Sb, HSE06's gap was nearly always narrower than the measured one, by 0.55 eV on average.", "The remaining notes are on the crystal's structure and ground state.", "Nearly all the compounds of Po from which the hull is built are copies of like elements' compounds, so a missing competing phase is likelier than usual.", "The gap of an oxide of Zn, Cd, In or tetravalent Sn in r²SCAN is often half the real one."], "caution": "Some of these results are doubtful; see the notes after them.", "values": {"refractive_index_at_long_wavelengths": 2.12, "electronic_permittivity": 4.51, "refractive_index_at_589_nm": 2.27, "refractive_index_at_589_nm_by_polarisation": {"across c": 2.29, "along c": 2.23}, "birefringence_at_long_wavelengths": 0.045, "birefringence_at_589_nm": 0.057, "abbe_number": null, "onset_of_direct_absorption_at_1_per_μm_eV": 2.49, "onset_above_band_gap_eV": 0.49, "onset_of_direct_absorption_at_10_per_μm_eV": 3.13, "direct_absorption_at_589_nm_per_μm": 0.27, "efficiency_of_an_ideal_solar_cell_0.5_μm_thick_by_direct_absorption_percent": 13.6}, "structure": {"cell": {"a": 9.601, "c": 9.057}, "sites": [["In", "18f", 0.0317, 0.2476, 0.6418], ["Po", "3a", 0, 0, 0], ["O", "18f", 0.0205, 0.2177, 0.3941], ["O", "18f", 0.0218, 0.1905, 0.8804]], "relaxed_in": "r²SCAN", "starting_structure": "a guess, made by putting other elements into another crystal's structure, with its cell estimated from like compounds, by learned potentials and a fit to DFT's volumes"}, "ground_state": {"method": "r²SCAN", "program": "dft", "energy_above_hull_meV_per_atom": 30, "magnetic_order": "none"}, "notes_on_the_results": {"notes": ["Every transition is moved up by 0.89 eV, which makes the least direct gap 2.00 eV, as in HSE06. That is also its band gap.", "The transition across r²SCAN's least direct gap, at Γ, is weak: its Kane energy 2|p|²/m is 0.26 eV, as a mean over polarisations (0.00 across c and 0.78 along c). The first transition at that point whose mean Kane energy is 1 eV or more lies 0.60 eV higher.", "Direct absorption that is under 1 per μm, but can still matter in a thick piece, begins at the least direct gap of 2.00 eV.", "The polarisations' onsets lie close together: their spread, from where one reaches 1 per μm to where all do, is 0.02 eV.", "Up to 9 eV, the mean ε₂, smoothed by 0.1 eV, has a peak of 3.7 at 3.6 eV.", "Light of 589 nm lies above the direct gap, so the index there is the real part of a complex one, which we haven't tested and which can change fast with the wavelength. The mean index rises by 0.1510 from 656 to 486 nm, for an Abbe number of 8.4, which doesn't count, since the crystal absorbs at or near those wavelengths.", "Sunlight (AM1.5G) offers 14.7 mA/cm² above the band gap of 2.00 eV, of which a film 500 nm thick on a mirror, with no reflection at its front, absorbs 8.8. With only the radiative loss of a perfect absorber with that gap, a film's efficiency would be 13.6%."]}, "run_times": {"this_property": ["HSE06 single point with band energies (19 atoms, 81 k-points, bands at 5 k-points): 2.0 min on 16 vCPUs (Intel Xeon).", "r²SCAN single point with independent-particle optics, 2 runs (19 atoms, 81 k-points): 26 s (1 k-point for the optics, 25 empty bands) and 44 min (54 empty bands, k·p interpolation between the k-points) on 4 vCPUs (Intel Xeon).", "Together these used 3.5 vCPU-hours."]}}